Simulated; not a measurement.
{"formula": "Ba2SrNpS6", "space_group": "P2_1/c", "property": "Mössbauer parameters", "of": {"nucleus": "237Np"}, "method": {"name": "r²SCAN+rVV10", "program": "dft", "known_error": "In our tests its isomer shifts missed 6 measured ones by 6 mm/s on average, of a range of 92."}, "notes": ["The parameters are for atoms at rest. They are calculated with harder PAW data than usual. Velocities are for the γ ray of 59.54 keV. The coupling is eQVzz, for the ground level's tabulated quadrupole moment Q of +3886 mb (Stone, IAEA, INDC(NDS)-0833, 2021).", "The isomer shift is against NpAl₂, from the density at the nucleus by a straight line that is fitted to the measured shifts of 6 sites. So few sites, of which only one is in a metal, make the known error itself unsure. The one of Np(VI) was missed by 16 mm/s when it was left out of the fit. We haven't compared this nucleus's calculated couplings with measured ones.", "Spin–orbit coupling is left out, which can move the gradients at and beside Np. In our tests it moved some heavy elements' by next to nothing, and Bi's in Bi₂Se₃ by over half.", "The gradients are those of the magnetic state, whose order, uneven filling of the orbitals or slight distortion can give a site a gradient or an asymmetry that the structure's symmetry forbids.", "The remaining notes are on the crystal's structure and ground state.", "A partly filled 5f shell has several states in r²SCAN, and a calculation can end in one that is up to 0.1 eV per atom above the lowest, with another gap and another ranking of the magnetic orders.", "The ground state's moments on neptunium are the spins alone, without the orbital moments that spin–orbit coupling brings. The real moments on neptunium, and their order, may be quite different, or they may vanish.", "r²SCAN puts the filled 5f levels of neptunium too high and the empty ones too low, so the real gap may be much wider than r²SCAN's.", "r²SCAN+rVV10 can choose the wrong magnetic order, or give one to a crystal that really has none."], "structure": {"cell": {"a": 7.173, "b": 7.62, "c": 12.626, "beta": 124.69}, "sites": [["Ba", "4e", 0.2708, 0.0723, 0.7491], ["Sr", "2a", 0, 0, 0], ["Np", "2d", 0.5, 0, 0.5], ["S", "4e", 0.1685, 0.029, 0.2674], ["S", "4e", 0.258, 0.6793, 0.0472], ["S", "4e", 0.3797, 0.2168, 0.0541]], "relaxed_in": "r²SCAN+rVV10", "starting_structure": "a calculated one from the Alexandria database"}, "values": {"sites": {"Np": {"isomer_shift_mm_per_s": -37, "quadrupole_coupling_mm_per_s": null}}}, "ground_state": {"method": "r²SCAN+rVV10", "program": "dft", "energy_above_hull_meV_per_atom": 98, "magnetic_order": "antiferromagnetic"}, "notes_on_the_results": {"notes": ["At Np the calculation gives a quadrupole coupling eQVzz of +6.12 mm/s, from Vzz = +3.13 at 82° to its shortest bond (to S) and η = 0.53, with Vzz in 10²¹ V/m².", "No quadrupole coupling is given as a value, since the f shell may be partly filled, and this calculation can't be relied on for which of its orbitals are filled.", "No hyperfine field is given, since at Np it usually comes mostly from the 5f electrons' orbital moment, which needs spin–orbit coupling."]}, "run_times": {"this_property": ["r²SCAN+rVV10 single point with electric field gradients (40 atoms, 36 k-points, spin-polarised, 800 eV cutoff): 3.1 min on 32 vCPUs (Intel Xeon)."]}}